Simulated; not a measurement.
{"formula": "NaCl", "space_group": "Fm-3m", "property": "the formation energy and the cohesive energy", "method": {"name": "the RPA on formation and cohesion, starting from the crystal as relaxed in r²SCAN", "program": "VASP 6.6.1", "as_run": ["VASP calculated the energy by the RPA, with exact exchange, on r²SCAN's orbitals, for the structure that r²SCAN relaxed, and moved no atom."], "by_quantity": ["formation energy, cohesive energy: RPA"], "in_general": "Exact exchange plus correlation in the random-phase approximation (RPA), on r²SCAN's orbitals, for the relaxed crystal, its elements and most free atoms, without vibrations. It takes metals and magnets. In our tests it missed 41 measured formation enthalpies by 0.05 eV per atom on average, and r²SCAN by 0.07. Twelve light insulators' cohesive energies were 0.1 to 0.4 eV per atom below the measurements in Goldzak et al. (2022). VASP gives the exchange and correlation energies. In a second check, our DFT code repeats them for the crystal and most elements, but no free atom. Our own scripts combine and extrapolate runs with several cutoffs, k-meshes, boxes and frozen cores.", "caveats": ["The error is judged from the changes with the k-mesh and from tests against a second program. The cohesive energy's error also has an allowance for the free atoms, which is largest, and partly a guess, for an open d shell. Both errors leave out the RPA's own error.", "The RPA's orbitals, r²SCAN's and not PBEsol's, were chosen here partly because they matched measured energies and volumes slightly better, in tests that may have included this crystal.", "In our tests on seven salts of Na, the RPA's formation energies on r²SCAN's orbitals were lower in VASP than in a second program, by 0.02 to 0.04 eV per atom."]}, "notes": ["VASP calculated the energy by the RPA, with exact exchange, on r²SCAN's orbitals, for the structure that r²SCAN relaxed, and moved no atom.", "The error is judged from the changes with the k-mesh and from tests against a second program. The cohesive energy's error also has an allowance for the free atoms, which is largest, and partly a guess, for an open d shell. Both errors leave out the RPA's own error. Between two forms of one formula the elements cancel, which usually leaves an error of 0.01 to 0.025 eV per atom. The calculations went as far as 125 k-points for NaCl."], "structure": {"cell": {"a": 5.606}, "sites": [["Na", "4a", 0, 0, 0], ["Cl", "4b", 0.5, 0.5, 0.5]], "relaxed_in": "r²SCAN", "starting_structure": "a measured one from the Crystallography Open Database"}, "values": {"formation_energy_by_the_RPA_in_eV_per_atom": -2.15, "cohesive_energy_by_the_RPA_in_eV_per_atom": 3.23}, "notes_on_the_results": {"notes": ["Formation energy by the RPA: −2.15 ± 0.03 eV per atom, from bcc Na (space group Im-3m) and Cl₂ molecules, whose energies were found beforehand. Solid Na is as r²SCAN+rVV10 relaxed it.", "r²SCAN itself gives a formation energy of −2.098 eV per atom.", "Cohesive energy by the RPA: 3.23 ± 0.05 eV per atom, from free atoms, without zero-point motion. For comparison, it gives 1.00 for bcc Na and 1.16 for Cl₂ molecules, in eV per atom.", "r²SCAN itself gives a cohesive energy of 3.28 eV per atom. On the same structure as the RPA, exact exchange alone gives 2.5 eV per atom."], "on_the_method": {"uncertainty_of_the_calculation": {"formation energy": "0.03 eV per atom", "cohesive energy": "0.05 eV per atom"}}}, "run_times": {"this_calculation": ["Choice of k-meshes: 2 s on 4 vCPUs (AMD EPYC).", "VASP, r²SCAN ground state, 4 runs (2 atoms): from 7 s (4×4×4 k-mesh) to 11 s (864 k-points) on 16 vCPUs, summing to 35 s.", "VASP, RPA@r²SCAN total energy with its ground state (2 atoms, 4×4×4 k-mesh, 460 eV cutoff, all bands, 307 eV response cutoff): 5.3 min on 16 vCPUs (Intel Xeon).", "VASP, RPA@r²SCAN total energy at reduced cutoffs with its ground state, 2 runs (2 atoms, 380 eV cutoff, bands to 220 eV, 150 eV response cutoff): 35 s (4×4×4 k-mesh) and 53 s (5×5×5 k-mesh) on 16 vCPUs (AMD EPYC).", "Together these used 2.0 vCPU-hours."]}}